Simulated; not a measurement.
{"formula": "Mo2OF8", "space_group": "C2/m", "property": "dielectric response", "method": {"name": "r²SCAN+U+rVV10 (U = 2.7 eV on Mo) finite displacements for the vibrations and the Born charges, by forces and Berry phases, and HSE06 perturbation theory for the electronic permittivity, at 0 K, in its magnetic order", "program": "dft", "known_error": "In our tests of this method on magnetic insulators in which HSE06 gave a value, most of them with a U, the electronic permittivity was typically 5% from the measured one (12 crystals, whose mean errors reached 10%), and the static one typically 7% (15, many measured at room temperature, whose mean errors reached 21%), but no tested crystal was made of layers or chains or had a moment on a 4d or 5d metal."}, "notes": ["Perturbation theory here doesn't take r²SCAN with spin, so the electronic permittivity is HSE06's, on the same structure.", "The indices and the reflectance, at normal incidence, hold well below the gap and above the vibrations, and the polarisability is by Clausius and Mossotti's relation. A single permittivity is a mean over directions, and the single index and the reflectance follow from the mean electronic permittivity. The principal indices are listed lowest first, and the birefringence is their spread.", "Tensors have x along a and y in the plane of a and b, and a Born tensor is that of the atom at its site's listed position, with a row for each direction of the field. An element's sites are numbered in the structure's order.", "The listed frequencies are harmonic, at Γ and transverse, with each degenerate set given once, and a negative one is imaginary. Stability away from Γ wasn't calculated.", "The remaining notes are on the crystal's structure and ground state.", "r²SCAN+U+rVV10 can choose the wrong magnetic order, or give one to a crystal that really has none.", "A U can give moments to a compound with one d electron that really has none, as it does the metal SrVO₃, and VO₂, whose ions really pair."], "caution": "Some of these results are doubtful; see the notes after them.", "values": {"static_permittivity": null, "electronic_permittivity": 3.54, "ionic_permittivity": null, "refractive_index": 1.88, "principal_refractive_indices": [1.528, 1.535, 2.436], "birefringence": 0.907, "reflectance_below_the_gap": 0.094, "electronic_polarisability_Å3_per_formula_unit": 17.9, "static_permittivity_tensor": null, "electronic_permittivity_tensor": [[2.63, 0, 0.99], [0, 2.36, 0], [0.99, 0, 5.64]], "born_charges_e": [{"site": "Mo", "mean": 3.5, "tensor": [[3.65, 0, -1.36], [0, 4.55, 0], [-2.35, 0, 2.31]]}, {"site": "O", "mean": 1.75, "tensor": [[0.31, 0, 2.2], [0, -0.41, 0], [2.27, 0, 5.35]]}, {"site": "F1", "mean": -1.77, "tensor": [[-0.62, 0, -0.51], [0, -0.4, 0], [1.48, 0, -4.3]]}, {"site": "F2", "mean": -0.82, "tensor": [[-2.37, 0, 0.8], [0, -0.51, 0], [-1.03, 0, 0.42]]}, {"site": "F3", "mean": -0.89, "tensor": [[-0.41, -0.17, -0.01], [0.04, -1.72, -0.09], [0.38, -1.37, -0.55]]}], "infrared_active_frequencies_cm-1": [-165, -143, -70, 104, 128, 155, 234, 298, 355, 404, 437, 461, 517, 679, 715], "permittivity_that_each_adds": null, "other_optical_frequencies_cm-1": [52, 102, 130, 171, 176, 194, 200, 210, 294, 367, 386, 479, 669, 669, 743], "highest_polar_longitudinal_frequency_cm-1": 770}, "structure": {"cell": {"a": 5.839, "b": 8.698, "c": 6.43, "beta": 88.72}, "sites": [["Mo", "4i", 0.1187, 0, 0.2627], ["O", "2a", 0, 0, 0], ["F", "4i", 0.191, 0, 0.5762], ["F", "4i", 0.4207, 0, 0.1902], ["F", "8j", 0.0885, 0.2108, 0.2928]], "relaxed_in": "r²SCAN+U+rVV10 (U = 2.7 eV on Mo)", "starting_structure": "a calculated one from the Alexandria database"}, "ground_state": {"method": "r²SCAN+U+rVV10", "program": "dft", "energy_above_hull_meV_per_atom": 76, "magnetic_order": "ferromagnetic", "kind_of_order_is_decided_in_this_method": false}, "notes_on_the_results": {"notes": ["In r²SCAN+U+rVV10 (U = 2.7 eV on Mo), a Born charge on O is over +5 e in one direction, as in very few of our runs. So the electrons may be near an instability, and these values far off.", "The static permittivity is too unsure to count as a result. A vibration at Γ is imaginary, at 165i cm⁻¹, so in r²SCAN+U+rVV10 the crystal would distort, unless zero-point motion or heat holds it. The ions' response holds only at a minimum. Moving the atoms along the vibration at 165i cm⁻¹ would lower the space group to C2. From the electrons and the real vibrations alone, the static permittivity would be 3.16 along b, and from 4.14 to 15.5 in the plane of a and c, with a mean of 7.60. That leaves out a polar vibration that came out imaginary or at zero, so a real crystal's value may be far higher for a field along that vibration's dipole.", "The lowest optical vibration's kinetic energy is 89% F, and the highest one's 86% F and 14% Mo.", "By site, the lowest vibration's kinetic energy is 56% F2 and 31% F3.", "Where the gap without exact exchange is narrow or closed, as it is here, HSE06's electronic permittivity can be far off.", "The structure's symmetry forbids piezoelectricity.", "For comparison, the crystal was relaxed again and calculated wholly in PBEsol, with a U of 4.38 eV on Mo, without dispersion forces. Its volume there is 24.5% larger. Its gap on the k-mesh is then 0.96 eV. That gives a mean electronic permittivity of 3.35 and no firm static one, with the lowest vibration at 402i cm⁻¹. That relaxation, and any run in PBEsol with phonons or Berry phases, count in this record's times, but not in its values.", "The remaining notes are on the crystal's structure and ground state.", "The magnetic order is undecided, since the lowest states are too close to rank with confidence.", "A U works against bonds between atoms of Mo or W, and favours moments in their place. In this crystal, atoms of Mo or W have moments, and their polyhedra share edges or faces. Not all such neighbours really bond. But if these do, their moments, their couplings and the gap may be false, and a form with shorter bonds may be more stable. An oxide may also seem much more stable than it is: of 36 with such moments, the U lowered the energy above the hull in 28, and by over 100 meV per atom in 11.", "The gap in r²SCAN+U+rVV10 may be too narrow, but a U on Mo or W can also open a gap in a crystal that is really a metal."]}, "run_times": {"this_property": ["r²SCAN+U+rVV10 finite-difference Γ-point phonons with their ground state (11 atoms, 144 k-points, spin-polarised): 4.1 min on 16 vCPUs (Intel Xeon).", "r²SCAN+U+rVV10 single point with Berry-phase polarisation, 21 runs (11 atoms, 294 k-points, spin-polarised): 5 to 48 s each on 16 vCPUs, summing to 9.4 min.", "HSE06 single point (11 atoms, 48 k-points, spin-polarised): 17 s on 16 vCPUs (AMD EPYC).", "HSE06 DFPT permittivity and Born charges with their ground state (11 atoms, 48 k-points, 192-point k-mesh for the field's response in a reduced basis, 1,440-point k-mesh for the sum of the electric susceptibility, 18-point k-mesh for the exact exchange in that response, spin-polarised): 65 min on 32 vCPUs (Intel Xeon).", "PBEsol+U single point (11 atoms, 60 k-points, spin-polarised): 10 s on 4 vCPUs (AMD EPYC).", "PBEsol+U single point (11 atoms, 240 k-points, spin-polarised): 11 s on 16 vCPUs (AMD EPYC).", "PBEsol+U relaxation, 3 runs (11 atoms, spin-polarised): from 8 s (90 k-points, 2 steps) to 24 s (128 k-points, 12 steps) on 16 vCPUs (AMD EPYC), summing to 45 s.", "PBEsol+U single point with band energies, 2 runs (11 atoms, 192 k-points, spin-polarised): 9 s (bands at 16 k-points) and 18 s (bands at 168 k-points) on 16 vCPUs (AMD EPYC).", "PBEsol+U DFPT Γ-point phonons, permittivity and Born charges with their ground state (11 atoms, 128 k-points, 512-point k-mesh for the field's response in a reduced basis, 1,024-point k-mesh for the sum of the electric susceptibility, spin-polarised): 11 min on 16 vCPUs (Intel Xeon).", "Together these used 41 vCPU-hours."]}}